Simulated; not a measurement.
{"formula": "KLi2AsBr6", "space_group": "R-3", "property": "band gap", "method": {"name": "HSE06, without phonons or spin–orbit coupling, but for the values that name the coupling", "program": "dft", "known_error": "In our tests on 150 semiconductors to which it gave 1 to 4 eV, HSE06 missed the measured gap by 0.3 eV on average, and was up to about 1 eV too narrow in ionic ones."}, "notes": ["HSE06's band edges were sought on its k-mesh, at points where the ground state's bands lie at or near their edges, and where its own levels pointed to a narrower gap. So a place that symmetry doesn't fix is usually taken from those bands, and is only rough.", "In our tests on 16 gaps under 4 eV, HSE06 with the coupling was 0.2 eV narrower than measured on average, and it can be 1 eV narrower in an ionic crystal.", "Coordinates of k are in the reciprocal axes of the conventional cell."], "structure": {"cell": {"a": 6.704, "c": 22.971}, "sites": [["K", "3a", 0, 0, 0], ["Li", "6c", 0, 0, 0.1691], ["As", "3b", 0, 0, 0.5], ["Br", "18f", 0.0052, 0.3278, 0.4341]], "relaxed_in": "r²SCAN+rVV10", "starting_structure": "a calculated one from the Alexandria database"}, "values": {"band_gap_eV": 3.98, "gap_type": "indirect", "valence_top_at": "near k = (0.22, 0.06, 0.57)", "conduction_bottom_at": "zone-boundary point k = (0, 0, 1.5)", "least_direct_gap_eV": 4.08, "least_direct_gap_at": "zone-boundary point k = (0, 0, 1.5)", "band_gap_with_spin_orbit_eV": 3.89}, "ground_state": {"method": "r²SCAN+rVV10", "program": "dft", "energy_above_hull_meV_per_atom": 33, "band_gap_eV": 3.45, "magnetic_order": "none"}, "notes_on_the_results": {"notes": ["The gap with spin–orbit coupling is HSE06's, less the 0.09 eV that the coupling takes from the gap in r²SCAN on this structure."]}, "run_times": {"this_property": ["HSE06 single point with band energies (10 atoms, 25 k-points, bands at 6 k-points): 15 s on 16 vCPUs (Intel Xeon).", "r²SCAN single point, 2 runs (10 atoms): 4 s (36 k-points) and 14 s (196 k-points) on 4 vCPUs (Intel Xeon).", "r²SCAN single point with band energies, 3 runs (10 atoms, 36 k-points): from 12 s (bands at 33 k-points) to 19 s (bands at 51 k-points) on 4 vCPUs (Intel Xeon), summing to 44 s.", "r²SCAN+SOC single point with band energies (10 atoms, 36 k-points, with a search for the band edges over many further k-points): 9 s on 16 vCPUs (Intel Xeon).", "Together these used 11 vCPU-minutes.", "Of these, the runs added for a study of the band edges with spin–orbit coupling (methods run: r²SCAN, r²SCAN+SOC) used 6.5 vCPU-minutes.", "A calculation may also rest on runs that weren't added for it."]}}